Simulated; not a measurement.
{"formula": "KGaSiO4", "space_group": "P31c", "property": "relaxed structure and formation energy", "method": {"name": "r²SCAN", "program": "dft", "known_error": "On oxides and halides in our tests, it missed measured formation enthalpies by 0.07 eV per atom and volumes by 1% on average. Its competing phases and elements may have used any of our builds. Put on one zero, their energies agreed within 0.13 meV per atom in nine of ten, but about one magnetic run in fifty ended in another state."}, "notes": ["A learned potential took the relaxation's first steps, and DFT finished it. No distortion of lower symmetry was looked for, except any that an order of spins or orbitals brings, so the crystal may be unstable against one.", "The hull is built from a list of measured and predicted phases of these elements, in the same method. Most of those were relaxed by a learned potential and then loosely by DFT, which in a few left the potential's cell as it was.", "A label such as O1 counts that element's sites, in the structure's order.", "The formation energy is relative to bcc K, α-Ga, diamond Si and O₂ molecules.", "Our list of phases has no other structure of this formula, so none was compared.", "The gap in r²SCAN is typically 20 to 30% too narrow, by our tests."], "structure": {"cell": {"a": 5.176, "c": 8.915}, "sites": [["K", "2a", 0, 0, 0], ["Ga", "2b", "1/3", "2/3", 0.1943], ["Si", "2b", "1/3", "2/3", 0.8092], ["O", "2b", "1/3", "2/3", 0.9903], ["O", "6c", 0.0256, 0.3794, 0.7509]], "relaxed_in": "r²SCAN", "before_relaxation": {"source": "a calculated one, made by putting other elements into a structure from the Materials Project or the Crystallography Open Database and relaxing it with the learned potential PET-OMat", "space_group": "P31c", "cell": {"a": 5.264, "c": 8.99}, "sites": [["K", "2a", 0, 0, 0], ["Ga", "2b", "1/3", "2/3", 0.1941], ["Si", "2b", "1/3", "2/3", 0.8082], ["O", "2b", "1/3", "2/3", 0.9893], ["O", "6c", 0.026, 0.3828, 0.7499]]}}, "values": {"formation_energy_eV_per_atom": -2.557, "energy_above_hull_meV_per_atom": 0, "cohesive_energy_eV_per_atom": 5.37, "band_gap_eV": 4.68, "gap_is_direct": true, "least_direct_gap_eV": 4.68, "density_g_per_cm3": 3.23, "volume_Å3_per_atom": 14.78, "magnetic_order": "none", "dimensions_of_bonding": 3, "is_polar": true, "nearest_neighbours_Å": {"Si–O": 1.61, "Ga–O": 1.82, "K–O": 2.92}, "neighbours": {"K": "9 O (3 at 2.92, 3 at 2.94 and 3 at 2.99 Å)", "Ga": "4 O at 1.82 Å [GaO₄ tetrahedron, angles 106 to 113°]", "Si": "4 O (1 at 1.61 and 3 at 1.63 Å) [SiO₄ tetrahedron]", "O1": "1 Si at 1.61 Å, 1 Ga at 1.82 Å (Si–O–Ga 180°) and 3 K at 2.99 Å", "O2": "1 Si at 1.63 Å, 1 Ga at 1.82 Å (Si–O–Ga 133°) and 2 K at 2.92 and 2.94 Å"}, "shortest_distances_of_other_pairs_Å": {"Ga–Si": 3.16, "K–Si": 3.44, "K–Ga": 3.45}, "lowest_mixture_of_other_formulas": [{"formula": "KGaSi2O6", "space_group": "I4_1/a", "share_of_atoms": 0.714, "formation_energy_eV_per_atom": -2.707, "structure_is_by_analogy": true}, {"formula": "KGaO2", "space_group": "Pbca", "share_of_atoms": 0.286, "formation_energy_eV_per_atom": -2.046, "structure_is_from": "the Materials Project"}], "energy_above_that_mixture_meV_per_atom": -38}, "notes_on_the_results": {"notes": ["Through its 4 O, Ga shares corners with 4 Si. Through its 4 O, Si shares corners with 4 Ga. That count leaves out K.", "The relaxed crystal is itself among the listed phases, one from OQMD.", "No moments survive from a start with parallel spins.", "The band gap is direct, at Γ."]}, "run_times": {"relaxation_and_ground_state": ["The learned potential PET-MAD, first guess at the structure, which DFT may not use (14 atoms): 10 s on 4 vCPUs (AMD EPYC).", "r²SCAN single point, 2 runs (14 atoms): 11 s (245 k-points) and 12 s (48 k-points, spin-polarised) on 4 vCPUs.", "r²SCAN relaxation (14 atoms, 48 k-points, 5 steps): 9 s on 4 vCPUs (Intel Xeon 6975P-C).", "r²SCAN single point with band energies, 2 runs (14 atoms, 48 k-points): 5 s (bands at 3 k-points) and 11 s (bands at 51 k-points) on 4 vCPUs.", "Together these used 3.9 vCPU-minutes."]}}